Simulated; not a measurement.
{"material": "amorphous SiO₂/largely crystalline HfO₂ with an oxide layer of 75% Te and 25% Dy", "family": "dipole layers between amorphous silica and largely crystalline hafnia", "design": {"dopant": "Te", "codopant": "Dy", "share": 25}, "added_cations_1e14_per_cm2": {"Dy": 1.81, "Te": 5.44}, "method": "Learned potentials made this structure. NEP89 quenched the two films, and PET-MAD relaxed them, and then, with every mass set to 25 u, melted the middle of the stack at 5000 K, held it at 3200 K for 4.5 ps, cooled it to 1400 K in 9 ps and then to 100 K, and relaxed it. r²SCAN in our DFT code at 500 eV (PAW, Γ point, dipole correction) then relaxed it for up to 12 steps, towards 0.12 eV/Å. Atoms tagged 0 stayed where the potentials put them, and those tagged 2 moved as one body. The undoped stacks' and crystalline oxides' values were calculated beforehand in our DFT code, with the same PAW files. A threshold shift is the vacuum step of a blank, which is the same stack with a layer of HfO₂, less this stack's. The learned potential is poor for open 4f shells, so it melted Y in place of Dy, and only the DFT relaxation tells the two apart. There Dy is trivalent, with its 4f electrons held in the core, so their levels are left out of the gap.", "check_against_measurements": "This method missed its check: for six elements, differences between mean shifts were 0.32 V off, where 0.25 was allowed and predicting no change gives 0.44. That supports a large change's direction, and not its size. The other quantities are unchecked. Measured with Dy alone, in other stacks: about −0.25 V from a 1 nm cap, of which an unknown share reached the interface (Van Elshocht et al., Journal of Vacuum Science and Technology B 27, 209, 2009). No measured shift was compared for Te.", "limits": "There is no silicon channel, gate metal or fixed charge, and the layer was put at the interface by hand. The potentials have no explicit long-range electrostatics. PET-MAD's energies favour large dipoles more than r²SCAN's do, so it probably exaggerates differences between layers. The slab's free faces can set its gap. The melt's height is fixed by an assumed volume for each oxide, which the added thickness mostly repeats.", "note": "This is one small glass. Its step scatters from glass to glass by 0.6 to 1.2 V, depending on the layer, so only the mean of many is a prediction. A state's shares are as our DFT code divides it among the atoms, and another division would give other shares.", "caution": "Some of these results are doubtful; see the notes after them.", "zero_of_the_shifts": "The blank only adds HfO₂ to HfO₂, which should shift nothing, yet its vacuum step lies 0.26 ± 0.05 V from that of the stack with no layer, for an unknown cause. So the zero of these shifts is unsure by about that much, and those from the blank were mostly more negative than the measured ones.", "threshold_shift_of_all_cells_V": {"mean": -0.775, "standard_error": 0.076, "cells": 127, "mean_from_the_stack_with_no_layer": -0.503}, "r2SCAN": {"vacuum_step_hafnia_less_silica_eV": -1.443, "slab_gap_eV": 3.411, "highest_filled_state_shares": {"O": 0.78, "Si": 0.01, "Hf": 0.01, "Te": 0.19, "Dy": 0.01}, "lowest_empty_state_shares": {"O": 0.45, "Si": 0.01, "Hf": 0.11, "Te": 0.42, "Dy": 0.01}, "threshold_shift_V": -0.379, "largest_force_left_eV_per_angstrom": 0.092, "dopants": {"Dy": {"effective_coordination_number": 5.76, "oxygen_bond_angstrom": 2.263, "share_of_its_oxygens_on_Si": 0.42, "share_of_its_oxygens_on_Hf": 0.75}, "Te": {"effective_coordination_number": 3.08, "oxygen_bond_angstrom": 1.906, "share_of_its_oxygens_on_Si": 0.15, "share_of_its_oxygens_on_Hf": 0.8}}, "Si_O_Si_bridges": 42, "oxygens_on_one_Si": 12, "O_O_bonds": 0}, "structure_from_the_learned_potentials": {"cell_angstrom": [10.5, 10.5, 30.0], "elements": "O O Si O O O O O O Si Si Si Si O O Si O Si O O O Si Si O O Si O O Si O O O O Si O Si Si O O Si O O O O O O O O Si O O O Si O O O O Si Si Si Si O Si Si O O O O O Si O O Hf O O Hf O Hf Hf O O O Hf Hf O O Hf O Hf O Hf O O O Hf O Hf O O O O O Hf O O O O O O O O O O O O O O O O Hf O O Hf Hf O O O Hf O O Hf Hf O O O Hf O O Hf Hf O Hf Hf Hf O O O O O Te Te Te Dy O Te O O Te O O Te O Dy O O O O", "tags": "11001001010010001110111011101010100111100110100101100101011000010011101021212121212121112222221211111221222211121111211111121122221122221221212211111111111111111111111", "positions_angstrom": [[2.996, 5.272, 15.26], [9.776, 9.311, 14.943], [0.344, 5.976, 6.367], [9.718, 9.804, 5.556], [5.452, 5.971, 14.545], [4.152, 6.838, 8.054], [7.251, 0.693, 5.44], [9.474, 5.12, 11.488], [0.529, 8.757, 7.674], [8.804, 4.549, 17.024], [0.458, 9.596, 9.046], [3.5, 6.407, 6.627], [4.024, 8.525, 11.577], [6.832, 5.11, 6.917], [0.654, 3.058, 8.099], [5.507, 4.121, 6.785], [7.085, 10.066, 9.938], [8.232, 9.305, 10.825], [8.215, 5.752, 9.318], [6.113, 8.684, 8.06], [2.009, 1.973, 10.195], [5.012, 3.344, 9.912], [9.123, 6.394, 10.528], [4.323, 5.068, 6.17], [0.48, 4.654, 14.372], [1.16, 8.018, 11.259], [7.269, 5.431, 12.905], [5.189, 3.599, 8.293], [0.641, 2.078, 9.375], [5.562, 2.706, 5.913], [9.446, 5.761, 16.173], [8.28, 10.356, 7.643], [8.011, 9.898, 12.347], [6.818, 10.139, 8.326], [4.544, 0.043, 5.524], [2.564, 3.039, 11.274], [4.501, 1.049, 11.761], [2.655, 7.615, 11.768], [9.586, 9.53, 9.975], [5.759, 1.071, 6.077], [3.595, 9.379, 7.674], [0.162, 6.997, 10.409], [6.098, 4.04, 10.893], [9.48, 6.137, 7.297], [3.57, 3.988, 10.422], [8.721, 3.647, 7.647], [3.735, 7.748, 5.665], [1.554, 9.127, 10.12], [0.486, 8.895, 6.04], [9.986, 2.601, 10.416], [8.178, 7.657, 11.053], [1.92, 6.02, 6.845], [4.563, 8.34, 8.478], [9.379, 3.212, 13.024], [1.916, 9.595, 5.595], [4.485, 8.416, 10.042], [0.292, 7.362, 5.471], [10.293, 8.087, 14.061], [7.06, 0.171, 13.471], [8.717, 0.44, 6.172], [3.476, 9.358, 6.046], [0.119, 4.393, 5.888], [10.071, 3.192, 6.882], [10.149, 3.628, 11.688], [9.642, 1.796, 6.17], [0.574, 0.648, 8.67], [2.507, 2.386, 17.074], [3.723, 10.133, 11.75], [6.724, 9.534, 14.637], [8.234, 5.179, 7.784], [0.351, 8.532, 12.578], [5.866, 0.78, 7.673], [6.632, 5.958, 23.034], [5.207, 8.001, 12.504], [4.884, 7.072, 22.742], [6.661, 6.746, 18.646], [6.631, 4.585, 24.506], [4.722, 4.567, 20.287], [1.385, 3.295, 24.134], [5.194, 3.843, 16.555], [3.134, 4.586, 24.504], [4.603, 0.251, 18.567], [8.384, 8.545, 24.129], [6.315, 2.624, 15.555], [1.386, 9.8, 22.547], [4.958, 1.058, 15.879], [8.564, 4.451, 20.404], [7.723, 1.27, 14.462], [3.132, 5.958, 23.031], [3.133, 9.835, 24.506], [10.134, 0.712, 23.03], [10.133, 4.588, 24.506], [3.134, 2.145, 24.56], [6.634, 7.395, 24.558], [1.381, 10.17, 20.503], [1.385, 4.549, 22.55], [1.369, 4.931, 20.419], [6.216, 7.044, 16.793], [6.693, 5.393, 20.72], [5.821, 3.275, 13.714], [3.199, 5.773, 20.979], [8.382, 4.55, 22.551], [8.384, 3.294, 24.133], [8.377, 7.878, 18.694], [10.134, 2.146, 24.558], [3.133, 7.394, 24.556], [4.884, 1.823, 22.743], [10.134, 7.398, 24.557], [6.658, 9.968, 17.514], [1.485, 6.164, 18.871], [9.094, 6.98, 13.831], [8.382, 9.799, 22.546], [8.719, 0.17, 18.734], [6.411, 0.301, 20.698], [5.755, 8.064, 19.857], [7.416, 1.889, 17.142], [8.383, 7.074, 22.742], [10.471, 3.446, 20.148], [2.578, 10.154, 16.745], [4.656, 5.718, 16.372], [10.137, 0.604, 20.9], [4.969, 5.53, 18.622], [8.959, 4.883, 14.092], [6.633, 0.709, 23.033], [8.098, 2.564, 19.782], [3.24, 0.579, 20.866], [10.133, 9.838, 24.499], [1.385, 8.545, 24.13], [4.883, 9.796, 22.548], [1.385, 1.826, 22.743], [6.692, 1.349, 18.915], [3.264, 1.902, 18.884], [4.884, 4.547, 22.548], [6.634, 2.145, 24.559], [6.634, 9.836, 24.504], [4.884, 8.542, 24.132], [8.034, 5.08, 18.405], [8.383, 1.826, 22.742], [3.133, 0.709, 23.034], [9.974, 1.912, 18.896], [1.383, 7.075, 22.741], [4.801, 9.617, 20.423], [10.133, 5.96, 23.034], [4.884, 3.294, 24.132], [0.151, 8.746, 19.759], [9.828, 3.437, 17.566], [1.395, 1.138, 19.124], [5.202, 2.686, 19.441], [3.431, 7.298, 17.204], [4.949, 9.875, 16.681], [1.636, 1.087, 15.987], [1.914, 7.847, 18.126], [8.458, 10.475, 16.196], [10.03, 5.801, 20.926], [8.795, 9.163, 19.998], [1.282, 3.817, 11.864], [4.944, 1.73, 10.323], [1.231, 5.67, 15.743], [1.074, 7.361, 14.823], [3.44, 2.179, 12.36], [5.474, 4.813, 12.732], [10.475, 0.941, 16.908], [6.8, 7.512, 13.804], [2.837, 3.56, 19.853], [2.792, 8.768, 19.638], [5.789, 0.784, 12.701], [7.924, 4.01, 15.687]]}, "structure_after_r2SCAN": {"cell_angstrom": [10.5, 10.5, 30.0], "elements": "O O Si O O O O O O Si Si Si Si O O Si O Si O O O Si Si O O Si O O Si O O O O Si O Si Si O O Si O O O O O O O O Si O O O Si O O O O Si Si Si Si O Si Si O O O O O Si O O Hf O O Hf O Hf Hf O O O Hf Hf O O Hf O Hf O Hf O O O Hf O Hf O O O O O Hf O O O O O O O O O O O O O O O O Hf O O Hf Hf O O O Hf O O Hf Hf O O O Hf O O Hf Hf O Hf Hf Hf O O O O O Te Te Te Dy O Te O O Te O O Te O Dy O O O O", "tags": "11001001010010001110111011101010100111100110100101100101011000010011101021212121212121112222221211111221222211121111211111121122221122221221212211111111111111111111111", "positions_angstrom": [[3.027, 5.442, 15.058], [9.785, 9.445, 14.793], [0.344, 5.976, 6.367], [9.718, 9.804, 5.556], [5.504, 5.956, 14.351], [4.152, 6.838, 8.054], [7.251, 0.693, 5.44], [9.52, 5.129, 11.481], [0.529, 8.757, 7.674], [8.83, 4.764, 16.726], [0.458, 9.596, 9.046], [3.5, 6.407, 6.627], [4.078, 8.536, 11.588], [6.832, 5.11, 6.917], [0.654, 3.058, 8.099], [5.507, 4.121, 6.785], [7.094, 10.084, 9.932], [8.242, 9.311, 10.799], [8.253, 5.727, 9.323], [6.113, 8.684, 8.06], [2.069, 2.011, 10.118], [5.047, 3.345, 9.886], [9.157, 6.412, 10.505], [4.323, 5.068, 6.17], [0.557, 4.897, 14.085], [1.23, 8.024, 11.213], [7.31, 5.622, 12.719], [5.189, 3.599, 8.293], [0.667, 2.073, 9.357], [5.562, 2.706, 5.913], [9.486, 5.962, 15.874], [8.28, 10.356, 7.643], [8.007, 9.886, 12.328], [6.818, 10.139, 8.326], [4.544, 0.043, 5.524], [2.595, 3.053, 11.231], [4.476, 1.06, 11.704], [2.712, 7.611, 11.747], [9.612, 9.558, 9.988], [5.759, 1.071, 6.077], [3.595, 9.379, 7.674], [0.206, 6.992, 10.402], [6.196, 4.049, 10.776], [9.48, 6.137, 7.297], [3.639, 4.02, 10.45], [8.721, 3.647, 7.647], [3.735, 7.748, 5.665], [1.603, 9.111, 10.058], [0.486, 8.895, 6.04], [10.007, 2.573, 10.4], [8.205, 7.675, 10.967], [1.92, 6.02, 6.845], [4.563, 8.34, 8.478], [9.423, 3.23, 12.988], [1.916, 9.595, 5.595], [4.529, 8.412, 10.05], [0.292, 7.362, 5.471], [10.339, 8.214, 13.95], [7.058, 0.26, 13.359], [8.717, 0.44, 6.172], [3.476, 9.358, 6.046], [0.119, 4.393, 5.888], [10.071, 3.192, 6.882], [10.19, 3.61, 11.643], [9.642, 1.796, 6.17], [0.574, 0.648, 8.67], [2.646, 2.626, 16.731], [3.717, 10.136, 11.734], [6.637, 9.693, 14.588], [8.234, 5.179, 7.784], [0.432, 8.635, 12.485], [5.866, 0.78, 7.673], [6.781, 6.268, 22.683], [5.265, 8.084, 12.546], [5.032, 7.381, 22.392], [6.794, 7.077, 18.237], [6.78, 4.895, 24.155], [4.881, 4.892, 19.975], [1.534, 3.604, 23.783], [5.166, 3.962, 16.381], [3.283, 4.895, 24.154], [4.795, 0.605, 18.272], [8.533, 8.854, 23.779], [6.335, 2.844, 15.3], [1.535, 10.109, 22.196], [5.048, 1.25, 15.546], [8.705, 4.767, 20.077], [7.75, 1.386, 14.279], [3.281, 6.268, 22.681], [3.282, 10.145, 24.155], [10.282, 1.021, 22.679], [10.282, 4.897, 24.156], [3.282, 2.454, 24.21], [6.782, 7.704, 24.208], [1.535, 10.483, 20.156], [1.534, 4.859, 22.199], [1.528, 5.277, 20.051], [6.33, 7.302, 16.351], [6.842, 5.747, 20.406], [5.83, 3.424, 13.45], [3.35, 6.103, 20.636], [8.53, 4.859, 22.2], [8.533, 3.604, 23.783], [8.551, 8.151, 18.294], [10.282, 2.456, 24.207], [3.281, 7.704, 24.206], [5.032, 2.133, 22.393], [10.282, 7.707, 24.207], [6.833, 10.188, 17.234], [1.628, 6.532, 18.529], [9.139, 7.143, 13.638], [8.531, 10.109, 22.195], [8.87, 0.456, 18.434], [6.576, 0.572, 20.391], [5.89, 8.392, 19.432], [7.487, 2.165, 16.876], [8.532, 7.384, 22.392], [10.628, 3.793, 19.778], [2.635, 10.367, 16.411], [4.673, 5.857, 16.137], [10.309, 0.935, 20.559], [5.143, 5.834, 18.286], [9.033, 5.043, 13.825], [6.782, 1.018, 22.682], [8.261, 2.87, 19.5], [3.386, 0.888, 20.539], [10.282, 10.147, 24.149], [1.533, 8.854, 23.779], [5.032, 10.106, 22.198], [1.534, 2.136, 22.392], [6.821, 1.678, 18.665], [3.447, 2.23, 18.538], [5.033, 4.857, 22.197], [6.783, 2.454, 24.209], [6.783, 10.145, 24.154], [5.033, 8.852, 23.781], [8.094, 5.347, 18.089], [8.532, 2.135, 22.391], [3.282, 1.018, 22.683], [10.143, 2.205, 18.612], [1.532, 7.384, 22.39], [4.939, 9.937, 20.06], [10.281, 6.269, 22.683], [5.033, 3.603, 23.781], [0.281, 9.059, 19.432], [9.888, 3.676, 17.233], [1.577, 1.464, 18.806], [5.367, 3.017, 19.216], [3.551, 7.553, 16.87], [5.216, 10.059, 16.288], [1.779, 1.322, 15.669], [2.053, 8.2, 17.728], [8.648, 10.777, 16.013], [10.171, 6.123, 20.576], [8.926, 9.409, 19.628], [1.308, 3.828, 11.79], [4.928, 1.74, 10.277], [1.252, 5.767, 15.556], [1.102, 7.521, 14.774], [3.413, 2.161, 12.332], [5.546, 4.977, 12.482], [10.626, 1.231, 16.617], [6.854, 7.577, 13.928], [2.997, 3.92, 19.458], [2.934, 9.099, 19.245], [5.798, 0.846, 12.59], [7.916, 4.249, 15.416]]}, "notes_on_the_results": {"known_limit": "Where our DFT code holds a lanthanide's 4f shell in the core, it uses pslibrary's PAW files with an added f projector. That projector was set by agreement with VASP, so a repeat in VASP isn't wholly independent. "}, "run_times": ["melt and quench of 2 cells with the learned potential PET-MAD, 64 runs (167 atoms): 2,079 to 9,464 s each on 4 vCPUs (AMD EPYC, Intel Xeon).", "r²SCAN relaxation in our DFT code, 127 runs (167 atoms): 166 to 764 s each on 16 vCPUs (AMD EPYC, Intel Xeon).", "HSE06 single point in our DFT code, 4 runs (167 atoms): 463 to 773 s each on 16 vCPUs (AMD EPYC)."]}